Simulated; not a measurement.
{"formula": "La6IrPd3", "space_group": "P2_1/c", "property": "Bader charges", "method": {"name": "r²SCAN, with Bader's analysis of the density", "program": "our DFT code", "known_error": "In our tests on over 100 crystals, our DFT code's and VASP's mean charges of an element differed by 0.01 e in the median, and by about 0.3 e at most, in perchlorates, where our DFT code's match a calculation with all the electrons."}, "notes": ["Sites are numbered by element in the order of the structure's list, and are given only where an element's atoms differ by 0.05 e or more.", "A Bader charge is not an oxidation state: in a salt it's usually smaller, and in an alloy it also counts how the atoms share the space.", "Our own script averages the atoms' charges, and gives any maximum of the density on a bond between two like atoms of a non-metal or metalloid to those atoms.", "Electrons between the atoms, as in an electride, count as an atom's unless the density has a maximum there.", "The values leave out spin–orbit coupling."], "values": {"mean_charges_e": {"La": 1.23, "Ir": -2.09, "Pd": -1.76}, "charges_of_unlike_sites_e": {"Pd1": -1.69, "Pd2": -1.8}, "mean_basin_volumes_Å3": {"La": 27.4, "Ir": 34.1, "Pd": 35.0}}, "structure": {"cell": {"a": 7.132, "b": 7.786, "c": 12.913, "beta": 122.22}, "sites": [["La", "4e", 0.0856, 0.0602, 0.2437], ["La", "4e", 0.2556, 0.6842, 0.0849], ["La", "4e", 0.3923, 0.1752, 0.0727], ["Ir", "2a", 0, 0, 0], ["Pd", "2d", 0.5, 0, 0.5], ["Pd", "4e", 0.3093, 0.1078, 0.762]], "relaxed_in": "r²SCAN", "starting_structure": "a calculated one from the Alexandria database"}, "ground_state": {"method": "r²SCAN", "program": "our DFT code", "energy_above_hull_meV_per_atom": 53, "magnetic_order": "none"}, "run_times": {"this_property": ["Our DFT code, r²SCAN single point with Bader charges (20 atoms, 168 k-points): 96 s on 16 vCPUs (Intel Xeon)."]}}